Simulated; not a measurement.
{"formula": "LiFeInF6", "space_group": "P4_2nm", "property": "band gap", "method": {"name": "HSE06, without phonons or spin–orbit coupling", "program": "dft", "known_error": "In our tests on 44 magnetic insulators of 3d metals, HSE06 missed the measured gap, mostly an edge of absorption, by 0.7 eV on average, and was usually too wide."}, "notes": ["Whether the gap is direct is judged in the zone of the magnetic cell, which is twice as large as the crystal's primitive cell and folds its bands.", "Excitations within a partly filled d shell can absorb light far below this gap.", "HSE06 with spin–orbit coupling isn't set up here for magnets.", "Spin–orbit coupling, which is left out, may change this gap.", "The remaining notes are on the crystal's structure and ground state.", "r²SCAN+U can choose the wrong magnetic order, or give one to a crystal that really has none."], "caution": "The crystal's structure or ground state is in some doubt; see the notes after the results.", "structure": {"cell": {"a": 4.762, "c": 9.668}, "sites": [["Li", "2a", 0, 0, 0], ["Fe", "2a", 0, 0, 0.3302], ["In", "2a", 0, 0, 0.6626], ["F", "4c", 0.1934, 0.1934, 0.1602], ["F", "4c", 0.2006, 0.2006, 0.498], ["F", "4c", 0.1997, 0.1997, 0.8291]], "relaxed_in": "r²SCAN+U (U = 2.5 eV on Fe)", "starting_structure": "a calculated one from the Alexandria database"}, "values": {"band_gap_eV": 2.81, "gap_type": "direct", "least_direct_gap_eV": 2.81, "band_gap_with_spin_orbit_eV": null, "sizes_of_the_largest_moments_within_atomic_spheres_μB": {"Fe": 3.48}}, "ground_state": {"method": "r²SCAN+U", "program": "dft", "energy_above_hull_meV_per_atom": 10, "band_gap_eV": 2.18, "magnetic_order": "antiferromagnetic", "kind_of_order_is_decided_in_this_method": false}, "notes_on_the_results": {"notes": ["The remaining notes are on the crystal's structure and ground state.", "The magnetic order is undecided, since the lowest states are too close to rank with confidence.", "The gap depends on the order: in r²SCAN+U and on the same k-points, another state, with a net moment of 4.0 μB per formula unit, has a gap that is 0.12 eV narrower."]}, "run_times": {"this_property": ["HSE06 single point with band energies (36 atoms, 45 k-points, bands at 8 k-points, spin-polarised): 2.2 min on 32 vCPUs (Intel Xeon)."]}}